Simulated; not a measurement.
{"film": "amorphous SiO₂ of ordinary density, built by bond switching", "guest": "Nb", "method": "Plane-wave PAW DFT in our DFT code, at Γ, in fixed periodic cells with one added atom of the guest. Many starts were proposed by a learned potential, and r²SCAN found every structure here, with a cutoff of 330 eV, coarse grids and a held total spin. Energies are single points at those structures, with a free spin and the program's search for lower electronic states, in r²SCAN, r²SCAN+rVV10 and PBEsol at 570 eV, and in HSE06 and DD-PBE0 at 510 eV. (The cutoffs are smooth, and the program's warnings quote their upper ends, 10% higher.) Another method may prefer another site, spin or path than r²SCAN's. DD-PBE0 is PBE0 with 1/ε∞ of exact exchange, here 0.47. A full shell with a wide gap was tested for a magnetic state only in r²SCAN. There is no spin–orbit coupling, and no thermal or zero-point term. A cell's highest filled and lowest empty Kohn–Sham levels are given where they lie at the guest, shifted for its images, which can put them outside the gap.", "cells": "The film is modelled by 5 periodic cells, with no surface, which were chosen from 12 for a low energy and a wide gap. Each was built from chosen groups, with no dangling bond, by Wooten, Winer and Weaire's bond switching on our own rough springs, at a chosen 2.2 g/cm³, so its chemistry is assumed, and a deposited film has more defects. The learned potential PET-MAD-S 1.6 then relaxed each, with or without a brief anneal, and kept whichever of 50 or more local disturbances lowered it, and r²SCAN+rVV10 relaxed it to zero stress. This record uses 2 of them.", "check_against_measurements": "We found no measured energy of solution or charge level to check these against. Ten ions' bonds in silica, two silicate glasses and As₂Se₃ were a mean of 3.7% from those in X-ray absorption, and mostly too long, which missed our mark of 3%. The measured ions have compensating charges nearby, which these lack, and six are in a glass of another composition.", "known_errors": "Cells scatter by a median 0.14 eV, and in 10 trials another seed's first search moved the stablest energy by a mean of 0.15 eV (each about 6% of a typical one), and at worst by 0.65 eV. In cells four times as large, 9 energies at charge +1 moved by a mean of 0.02 eV (about 1%), 16 at +2 by 0.10 eV (2%), and 10 at higher charges by 0.25 eV (5%), and at worst by 0.53 eV. About a tenth of charged sites have a potential that is centred away from the guest, and can be further off. VASP's r²SCAN, at the same structures, differed from 21 energies of solution by a mean of 0.04 eV (1.5%). A search twice as hard found a site over 0.1 eV lower for 16 of 81 charges, and ended that much higher for 3. Real films have rarer and deeper sites, and other defects, than a few small cells do, and their density may differ.", "film_alone": {"atoms_in_a_cell": {"Si": 36, "O": 72}, "density_g_per_cm3": 2.27, "r²SCAN_permittivity_at_Γ_as_a_median_of_three_cells": {"static": 3.81, "optical": 2.13}, "gap_at_Γ_eV": {"r²SCAN": 6.45, "r²SCAN+rVV10": 6.32, "PBEsol": 5.72, "HSE06": 7.55, "DD-PBE0": 10.63}}, "definitions": "An energy of solution is that of moving one atom from its own crystal (bcc Nb, relaxed in each semilocal method on a dense mesh), or from the vacuum, to the lowest site found in a cell. Any electrons go to or from the middle of that method's gap. A real contact sets another Fermi level, and each eV higher adds the charge × 1 eV, so a negative energy needn't mean that the metal dissolves. A charge is the whole cell's, and needn't be the guest's oxidation state. Its images are corrected by Kumagai and Oba's scheme. Charges from 0 to +3 were tried. A learned potential relaxed over 100 starts in a cell, in its voids and its bonds, and at each charge r²SCAN relaxed the lowest few and some others. The guest replaces no atom, so a slow reaction with the film could end lower. A charge has values only if r²SCAN leaves no loose electron, hole or spin in the film in at least half of the cells, though the film's own bonds may take up or give a pair of electrons. A level under 0 or over the gap lies in a band. Two of the film's atoms count as bonded up to 0.33 Å over their covalent radii's sum, unless both are Si, Ge, B or P and they share two or more N, O or C neighbours. A bond is listed as broken or made only if their distance also changes by over 0.5 Å, and a metal's contacts with metals, Si or Ge aren't listed.", "stablest_charge_at_mid-gap": {"r²SCAN": "+1", "r²SCAN+rVV10": "+1", "PBEsol": "+1", "HSE06": "+1", "DD-PBE0": "+2"}, "its_mean_energy_of_solution_eV": {"from_its_crystal": {"r²SCAN": 3.43, "r²SCAN+rVV10": 3.34, "PBEsol": 4.26}, "from_the_free_atom": {"r²SCAN": -2.99, "r²SCAN+rVV10": -3.42, "PBEsol": -3.45, "HSE06": -3.0, "DD-PBE0": -3.61}}, "references'_moments_μB": {"the_free_atom": 5.0}, "mean_charge_levels_over_the_valence_edge_eV": {"r²SCAN": {"+3/+2": 0.66, "+2/+1": 2.68, "+1/0": 3.73}, "r²SCAN+rVV10": {"+3/+2": 0.64, "+2/+1": 2.71, "+1/0": 3.72}, "PBEsol": {"+3/+2": 0.72, "+2/+1": 2.32, "+1/0": 2.92}, "HSE06": {"+3/+2": 1.57, "+2/+1": 3.58, "+1/0": 4.59}, "DD-PBE0": {"+3/+2": 3.3, "+2/+1": 5.69, "+1/0": 6.76}}, "methods_agree_on": {"the_stablest_charge": false, "the_sign_from_its_crystal": true, "the_sign_from_the_free_atom": true}, "by_charge": {"0": {"mean_from_its_crystal_eV": {"r²SCAN": 3.94, "r²SCAN+rVV10": 3.9, "PBEsol": 4.32}, "mean_from_the_free_atom_eV": {"r²SCAN": -2.48, "r²SCAN+rVV10": -2.86, "PBEsol": -3.38, "HSE06": -2.19, "DD-PBE0": -1.78}, "r²SCAN_lowest_sites": {"cell 1": {"from_its_crystal_eV": 4.22, "film's_bonds_changed": {"broken": {"Si–O": 2}}, "neighbours_Å": "O 1.90, O 1.96, O 2.36, Si 2.56, Si 2.58, O 2.77", "guest's_Bader_charge_e": 1.75, "cell's_moment_μB": 1.0, "guest's_Hirshfeld_moment_μB": 0.79, "highest_filled_level": {"over_the_film's_valence_edge_eV": 3.08, "share_on_the_guest": 0.67}, "lowest_empty_level": {"over_the_film's_valence_edge_eV": 5.05, "share_on_the_guest": 0.65}, "atoms_within_3.6_Å_of_the_guest_xyz": "O 0.88 1.65 0.31; O -1.64 -1.07 0.13; O 1.25 -1.99 0.22; Si -0.01 -0.07 2.56; Si -1.80 1.60 -0.91; O 0.22 -1.85 -2.05; Si 0.41 -2.97 -0.85; Si 0.11 3.10 0.51; O -1.10 3.10 -0.57; Si -2.33 -2.49 -0.07; O -1.36 0.63 3.14; O 1.22 0.77 3.24; O 0.16 -1.60 3.18"}, "cell 2": {"from_its_crystal_eV": 3.65, "film's_bonds_changed": {"broken": {"Si–O": 1}}, "neighbours_Å": "O 2.04, O 2.37, Si 2.54, O 2.75", "guest's_Bader_charge_e": 1.26, "cell's_moment_μB": 3.0, "guest's_Hirshfeld_moment_μB": 2.43, "highest_filled_level": {"over_the_film's_valence_edge_eV": 4.45, "share_on_the_guest": 0.77}, "atoms_within_3.6_Å_of_the_guest_xyz": "O -0.48 -0.50 -1.92; O 2.01 1.13 -0.53; Si 1.78 -1.80 -0.14; O -2.35 -1.36 0.43; O -0.98 2.69 0.48; O -1.47 1.16 2.41; O 0.32 2.75 -1.74; O -0.61 -2.63 1.91; Si 3.37 0.45 0.16; Si -1.48 -1.39 -2.76; Si 1.87 2.57 -1.31; O 3.33 -1.13 -0.12; O 1.77 -2.62 -1.56; Si -2.14 -2.18 1.84"}}}, "+1": {"mean_from_its_crystal_eV": {"r²SCAN": 3.43, "r²SCAN+rVV10": 3.34, "PBEsol": 4.26}, "mean_from_the_free_atom_eV": {"r²SCAN": -2.99, "r²SCAN+rVV10": -3.42, "PBEsol": -3.45, "HSE06": -3.0, "DD-PBE0": -3.23}, "r²SCAN_lowest_sites": {"cell 1": {"from_its_crystal_eV": 3.85, "charge_correction_in_that_eV": 0.43, "film's_bonds_changed": "none", "neighbours_Å": "O 2.40, O 2.46, O 2.48, O 2.60", "guest's_Bader_charge_e": 0.92, "cell's_moment_μB": 4.0, "guest's_Hirshfeld_moment_μB": 3.49, "highest_filled_level": {"over_the_film's_valence_edge_eV": 2.9, "share_on_the_guest": 0.87}, "lowest_empty_level": {"over_the_film's_valence_edge_eV": 5.21, "share_on_the_guest": 0.43}, "atoms_within_3.6_Å_of_the_guest_xyz": "O -2.38 -0.20 -0.18; O 0.11 1.85 1.62; O 0.20 -1.93 -1.55; O 2.32 0.83 0.83; Si 1.58 1.39 2.21; Si -3.22 0.90 0.73; O -2.36 2.16 1.20; O 2.77 1.01 -1.78; Si -1.07 3.01 1.65"}, "cell 2": {"from_its_crystal_eV": 3.0, "charge_correction_in_that_eV": 0.45, "film's_bonds_changed": {"broken": {"Si–O": 1}}, "neighbours_Å": "O 1.93, O 2.44, O 2.51, O 2.52, Si 2.55", "guest's_Bader_charge_e": 1.6, "cell's_moment_μB": 2.0, "guest's_Hirshfeld_moment_μB": 1.65, "highest_filled_level": {"over_the_film's_valence_edge_eV": 2.32, "share_on_the_guest": 0.69}, "lowest_empty_level": {"over_the_film's_valence_edge_eV": 3.61, "share_on_the_guest": 0.74}, "atoms_within_3.6_Å_of_the_guest_xyz": "O -0.41 -0.19 -1.87; O -0.38 -1.91 1.46; O -2.31 -0.93 0.30; O 2.00 1.43 -0.59; Si 2.02 -1.51 -0.38; O -1.33 1.46 2.24; Si -2.01 -1.77 1.69; O -0.88 3.14 0.42; Si -1.41 -1.01 -2.85; Si 0.51 -3.26 0.98; O 2.01 -2.71 0.75; O 1.93 -2.27 -1.80; Si 3.44 0.85 0.05; O 3.47 -0.73 -0.31"}}}, "+2": {"mean_from_its_crystal_eV": {"r²SCAN": 3.97, "r²SCAN+rVV10": 3.79, "PBEsol": 4.79}, "mean_from_the_free_atom_eV": {"r²SCAN": -2.45, "r²SCAN+rVV10": -2.97, "PBEsol": -2.91, "HSE06": -2.81, "DD-PBE0": -3.61}, "r²SCAN_lowest_sites": {"cell 1": {"from_its_crystal_eV": 4.02, "charge_correction_in_that_eV": 1.63, "film's_bonds_changed": "none", "neighbours_Å": "O 2.22, O 2.23, O 2.33, O 2.34, O 2.39", "guest's_Bader_charge_e": 1.58, "cell's_moment_μB": 3.0, "guest's_Hirshfeld_moment_μB": 2.55, "highest_filled_level": {"over_the_film's_valence_edge_eV": 1.1, "share_on_the_guest": 0.77}, "lowest_empty_level": {"over_the_film's_valence_edge_eV": 2.86, "share_on_the_guest": 0.75}, "atoms_within_3.6_Å_of_the_guest_xyz": "O 0.03 1.60 1.54; O 0.96 -1.81 -0.90; O -2.03 -0.38 -1.07; O -0.82 1.77 -1.29; O 2.10 -0.60 0.97; Si 2.52 -1.48 -0.38; Si -2.07 0.96 -2.04; Si 1.22 2.77 1.29; O 2.55 1.93 0.96; Si -1.32 1.98 2.44; O -2.64 1.61 1.59; O 3.22 -0.46 -1.38; Si -2.62 -1.90 -1.46; Si 0.23 -3.12 -1.69; Si 3.10 0.58 1.65; O 1.90 1.46 -2.64; O -1.30 -2.71 -1.95"}, "cell 2": {"from_its_crystal_eV": 3.92, "charge_correction_in_that_eV": 1.68, "film's_bonds_changed": "none", "neighbours_Å": "O 2.26, O 2.31, O 2.33, O 2.35, O 2.39", "guest's_Bader_charge_e": 1.58, "cell's_moment_μB": 3.0, "guest's_Hirshfeld_moment_μB": 2.59, "highest_filled_level": {"over_the_film's_valence_edge_eV": 0.69, "share_on_the_guest": 0.79}, "lowest_empty_level": {"over_the_film's_valence_edge_eV": 2.57, "share_on_the_guest": 0.77}, "atoms_within_3.6_Å_of_the_guest_xyz": "O 2.13 0.67 -0.35; O -1.32 1.78 -0.68; O -0.39 1.25 1.93; O -2.30 -0.44 0.02; O 1.53 -1.65 -0.79; Si 2.67 -0.55 -1.37; Si -2.82 1.10 -0.40; Si 2.76 1.57 0.93; O 1.63 2.65 1.25; Si 0.17 2.84 1.86; Si -1.27 0.76 3.28"}}}, "+3": {"mean_from_its_crystal_eV": {"r²SCAN": 6.53, "r²SCAN+rVV10": 6.3, "PBEsol": 6.93}, "mean_from_the_free_atom_eV": {"r²SCAN": 0.11, "r²SCAN+rVV10": -0.46, "PBEsol": -0.77, "HSE06": -0.61, "DD-PBE0": -1.6}, "r²SCAN_lowest_sites": {"cell 1": {"from_its_crystal_eV": 6.65, "charge_correction_in_that_eV": 3.73, "film's_bonds_changed": "none", "neighbours_Å": "O 2.06, O 2.09, O 2.12, O 2.20, O 2.22", "guest's_Bader_charge_e": 2.11, "cell's_moment_μB": 2.0, "guest's_Hirshfeld_moment_μB": 1.67, "highest_filled_level": {"over_the_film's_valence_edge_eV": -1.25, "share_on_the_guest": 0.72}, "lowest_empty_level": {"over_the_film's_valence_edge_eV": 0.51, "share_on_the_guest": 0.73}, "atoms_within_3.6_Å_of_the_guest_xyz": "O 0.67 -0.19 -1.94; O 0.21 1.78 1.08; O -1.80 -0.46 1.03; O -0.14 -2.08 -0.72; O -1.73 1.02 -0.95; Si -2.69 0.83 0.40; Si 0.37 -1.82 -2.28; O -0.79 -2.76 1.58; Si 1.71 2.12 1.84; Si 0.17 -3.30 0.40; Si 0.91 1.13 -3.00; Si -2.26 -2.08 1.39; O 2.87 1.62 0.86; Si -1.00 3.00 1.33; O -2.41 2.19 1.18; O 1.73 -3.04 0.68; O 1.95 2.03 -2.20"}, "cell 2": {"from_its_crystal_eV": 6.41, "charge_correction_in_that_eV": 3.68, "film's_bonds_changed": "none", "neighbours_Å": "O 2.17, O 2.23, O 2.24, O 2.26, O 2.26, O 2.31, O 2.82", "guest's_Bader_charge_e": 2.11, "cell's_moment_μB": 2.0, "guest's_Hirshfeld_moment_μB": 1.68, "highest_filled_level": {"over_the_film's_valence_edge_eV": -0.95, "share_on_the_guest": 0.72}, "lowest_empty_level": {"over_the_film's_valence_edge_eV": 0.78, "share_on_the_guest": 0.69}, "atoms_within_3.6_Å_of_the_guest_xyz": "O 1.44 1.56 0.44; O 1.75 -1.32 -0.37; O -0.75 2.06 -0.48; O -0.24 -0.18 2.24; O -2.07 0.41 0.80; O -0.56 -2.11 -0.77; O 1.78 0.56 -2.12; Si 0.37 2.83 0.47; Si -2.37 1.81 -0.06; Si 0.93 -2.82 -0.36; Si -1.89 0.14 2.45; Si 2.86 -0.35 -1.25; O -0.18 2.79 1.94; O 0.70 -3.29 1.15"}}}}, "doubts": ["Some of these results are doubtful; see the notes after them."], "notes_on_the_results": {"doubts": ["At charge 0, the cells' sites rank quite differently in PBEsol than in r²SCAN, so the mean there is probably too high, and its levels unsure."]}, "run_times": ["the guest's starting places, by geometry alone, 2 runs: 10 to 13 s each on 4 vCPUs (AMD EPYC 9755).", "relaxations with a learned potential, and not DFT, 16 runs (109 atoms): 6 to 23 s each on one shared H100.", "relaxations at each charge, in r²SCAN at the searches' cutoff, in our DFT code, 2 runs (109 atoms): 192 to 199 s each on one H100.", "single points in r²SCAN, then r²SCAN+rVV10, then PBEsol, with the search for lower states, in our DFT code, 10 runs (108 to 109 atoms): 51 to 416 s each on 8 vCPUs (AMD EPYC, AMD EPYC 9755).", "single points in HSE06, then DD-PBE0, with the search for lower states, in our DFT code, 2 runs (108 atoms): 14 to 21 s each on one H200.", "relaxations of the film with the guest taken out, in r²SCAN at the searches' cutoff, in our DFT code, 2 runs (108 atoms): 185 to 232 s each on 4 vCPUs (AMD EPYC 9755).", "single points in r²SCAN, with the search for lower states, in our DFT code (108 atoms): 62 s on 8 vCPUs (AMD EPYC 9755).", "single points in HSE06, then DD-PBE0, with the search for lower states, in our DFT code, 8 runs (109 atoms): 26 to 46 s each on one H100.", "relaxations at each charge, in r²SCAN at the searches' cutoff, in our DFT code (109 atoms): 927 s on 4 vCPUs (AMD EPYC 9755).", "the free atom in r²SCAN, in our DFT code (1 atoms): 62 s on 8 vCPUs (AMD EPYC).", "the free atom in r²SCAN+rVV10, in our DFT code (1 atoms): 88 s on 8 vCPUs (AMD EPYC).", "the free atom in PBEsol, in our DFT code (1 atoms): 135 s on 8 vCPUs (AMD EPYC).", "the free atom in HSE06, in our DFT code (1 atoms): 79 s on 8 vCPUs (AMD EPYC).", "the free atom in DD-PBE0, in our DFT code (1 atoms): 145 s on 8 vCPUs (AMD EPYC 9755).", "the guest's own crystal, relaxed in r²SCAN, in our DFT code (1 atoms): 11 s on 8 vCPUs (AMD EPYC).", "the guest's own crystal, relaxed in r²SCAN+rVV10, in our DFT code (1 atoms): 13 s on 8 vCPUs (AMD EPYC).", "the guest's own crystal, relaxed in PBEsol, in our DFT code (1 atoms): 10 s on 8 vCPUs (AMD EPYC)."]}